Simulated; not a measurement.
{"formula": "CeO2", "space_group": "Fm-3m", "property": "a dopant's or impurity's charge states, levels and formation energy", "of": {"defect": "interstitial Pt"}, "series": ["Guests between the atoms in CeO2 (Fm-3m)", "Pt between the atoms in different crystals"], "results": {"r²SCAN": {"method": {"name": "r²SCAN supercell at one k-point, searched from several starting structures in PBEsol, corrected for its size, and set against HSE06's band edges, with the energies of the states that are stable or nearly so from a larger supercell of 117 atoms", "program": "VASP 6.6.1 for the supercells and the alignment of the band edges, and our DFT code for the host's permittivities, gap in HSE06 and competing phases, with our own scripts for the search, the relaxations and the size correction", "known_error": "As it's run here, against 10 measured levels of interstitials (all in Si or Ge), this method was 0.08 eV off on average, or 7% of the gap (18% at worst), where guessing mid-gap is 27% off. Any that it didn't find in the gap (2) count as at its edge. That passed our mark. As it's run here, against 33 measured levels of 4d and 5d metals on a site (21 in Si or Ge), this method was 0.18 eV off on average, or 14% of the gap (35% at worst), and mostly too high, where guessing mid-gap is 26% off. Any that it didn't find in the gap (5) count as at its edge. That passed our mark. The tests of the method as it's run here weren't blind: the calculation, and our rules for which values count, were refined after results on those cases had been seen, though nothing was fitted to them. Formation energies were checked only for 8 interstitial 3d metals in Si, and were 0.43 eV (16%) from measured ones on average, and mostly too low.", "formation_energies": "They are VASP's, all lowered by 0.13 eV, which is our DFT code's difference from it on single points at a charge of +2, each with its own elements. That is because VASP's PAW files here are lighter. At a charge of +6 the shifted energy still lies about 0.28 eV above our DFT code's."}, "values": {"host_band_gap_in_HSE06_eV": 3.63, "stable_charges": [6, 4, 2], "further_charges_may_be_stable": true, "transition_levels": [{"charges": "+6/+4", "above_valence_band_eV": 0.43, "below_conduction_band_eV": 3.2}, {"charges": "+4/+2", "above_valence_band_eV": 1.67, "below_conduction_band_eV": 1.96}], "formation_energy_with_fermi_level_at_valence_band_top_eV": {"+6": -4.54, "+5": -4.08, "+4": -3.69, "+3": -1.86, "+2": -0.34}, "formation_energy_with_fermi_level_in_mid_gap_eV": 3.29, "growth_for_these_energies": {"favours_the_defect": "most", "chemical_potentials_from_elements_at_0_K_eV": {"Pt": 0.0}, "in_equilibrium_with": ["elemental Pt"]}, "capture_of_a_carrier": {"charge_before": 3, "captures": "hole", "zero_phonon_line_eV": 1.82, "relaxation_energy_eV": 1.18, "mean_phonon_energy_meV": 36, "huang_rhys_factor": 33.0, "classical_barrier_to_nonradiative_capture_eV": 0.09, "emission_peak_if_radiative_eV": 0.64, "emission_width_at_300_K_eV": 0.63}}, "bader_charges": {"method": "Bader's partition of r²SCAN's density in our DFT code, on VASP's structures and spins, in units of e. They are usually much smaller than formal charges.", "by_the_cell's_charge": {"+6": {"guest": 1.64, "nearest_neighbours": [{"element": "O", "count": 8, "mean_charge": -0.99, "in_the_perfect_crystal": -1.2}]}, "+4": {"guest": 1.39, "nearest_neighbours": [{"element": "O", "count": 6, "mean_charge": -1.06, "in_the_perfect_crystal": -1.2}]}, "+2": {"guest": 0.89, "nearest_neighbours": [{"element": "O", "count": 4, "mean_charge": -1.11, "in_the_perfect_crystal": -1.2}]}}}, "second_code": {"method": "Our DFT code repeated the stable states in r²SCAN as single points on VASP's structures and spins, with its own PAW files and its own energies of the elements. It then searched each for a lower electronic state, with the spin free and the atoms held. The structures, the band edges, any change in a larger supercell and any hydrogen-like estimate are taken from the first calculation, so those aren't checked.", "levels_above_valence_band": {"(+6/+4)": {"VASP_eV": 0.43, "dft_eV": 0.5, "difference_as_percent_of_the_gap": 2.0}, "(+4/+2)": {"VASP_eV": 1.67, "dft_eV": 1.74, "difference_as_percent_of_the_gap": 1.8}}, "formation_energy_from_the_elements_in_mid_gap": {"VASP_eV": 3.42, "dft_eV": 3.29, "difference_as_percent": -3.7}, "search_by_charge": {"+6": "It found no state more than 0.05 eV lower.", "+4": "It found no state more than 0.05 eV lower.", "+2": "It found no state more than 0.05 eV lower."}}, "g0w0": {"method": "Our DFT code ran G₀W₀ from r²SCAN, without spin–orbit coupling, on the host's own cell, with a k-mesh of 4×4×4, and on the defect's closed shells, with the supercell's 60 sites and one k-point. A closed shell's quasiparticle gives the level with the atoms held, and our own code corrects that for the cell's size, taking its charge as a point. VASP's energy of the relaxation that follows is added where an electron leaves, and subtracted where one arrives. A level that takes several electrons at once is the mean of its steps. These levels weren't converged in the cell's size or checked against measurements, and a d or f level can depend strongly on the functional from which G₀W₀ starts.", "host's_gap_eV": 3.35, "levels": {"(+6/+4)": {"r²SCAN's_level_as_percent_of_HSE06's_gap": 12, "G₀W₀'s_level_above_its_valence_band_eV": 0.17, "as_percent_of_its_gap": 5, "steps": [{"from_charge": 6, "to_charge": 5, "G₀W₀'s_level_with_the_atoms_held_eV": 1.55, "r²SCAN's_relaxation_energy_eV": 1.1, "change_in_a_larger_supercell_eV": -0.13}, {"from_charge": 4, "to_charge": 5, "G₀W₀'s_level_with_the_atoms_held_eV": -0.37, "r²SCAN's_relaxation_energy_eV": 0.53, "change_in_a_larger_supercell_eV": -0.15}]}}}}, "HSE06": {"method": {"name": "HSE06 supercell at one k-point, with the atoms relaxed from where r²SCAN left them after a search in PBEsol, and corrected for its size, with r²SCAN's changes of energy in a larger supercell of 117 atoms", "program": "Our DFT code, after the semilocal runs in VASP 6.6.1, with our own scripts for the search, the relaxations and the size correction", "known_error": "As it's run here, against 9 measured levels of interstitials (all in Si or Ge), this method was 0.13 eV off on average, or 12% of the gap (28% at worst), where guessing mid-gap is 26% off. Any that it didn't find in the gap (2) count as at its edge. That missed our pass mark, since it lacked over a fifth of the levels. It gave no value for 1 more. As it's run here, against 33 measured levels of 4d and 5d metals on a site (21 in Si or Ge), this method was 0.12 eV off on average, or 10% of the gap (32% at worst), and mostly too high, where guessing mid-gap is 26% off. Any that it didn't find in the gap (6) count as at its edge. That passed our mark. The tests of the method as it's run here weren't blind: the calculation, and our rules for which values count, were refined after results on those cases had been seen, though nothing was fitted to them."}, "values": {"host_band_gap_eV": 3.63, "stable_charges": null, "transition_levels": [{"charges": "+6/+4", "above_valence_band_eV": 0.31, "below_conduction_band_eV": 3.32}, {"charges": "+4/+2", "above_valence_band_eV": 1.83, "below_conduction_band_eV": 1.79}, {"charges": "+2/+1", "above_valence_band_eV": null, "below_conduction_band_eV": null}, {"charges": "+1/0", "above_valence_band_eV": null, "below_conduction_band_eV": null}]}}, "DD-RSH-CAM": {"method": {"name": "DD-RSH-CAM supercell at one k-point, with the atoms relaxed from where r²SCAN left them after a search in PBEsol, and corrected for its size, with r²SCAN's changes of energy in a larger supercell of 117 atoms", "program": "Our DFT code, after the semilocal runs in VASP 6.6.1, with our own scripts for the search, the relaxations and the size correction", "known_error": "As it's run here, against 9 measured levels of interstitials (all in Si or Ge), this method was 0.23 eV off on average, or 20% of the gap (54% at worst), and mostly too high, where guessing mid-gap is 26% off. Any that it didn't find in the gap (2) count as at its edge. That missed our pass mark, since it lacked over a fifth of the levels. It gave no value for 1 more. As it's run here, against 31 measured levels of 4d and 5d metals on a site (21 in Si or Ge), this method was 0.17 eV off on average, or 13% of the gap (32% at worst), and mostly too high, where guessing mid-gap is 25% off. Any that it didn't find in the gap (6) count as at its edge. That passed our mark. It gave no value for 2 more. The tests of the method as it's run here weren't blind: the calculation, and our rules for which values count, were refined after results on those cases had been seen, though nothing was fitted to them."}, "values": {"host_band_gap_eV": 5.13, "stable_charges": null, "transition_levels": [{"charges": "+6/+5", "above_valence_band_eV": 0.26, "below_conduction_band_eV": 4.87}, {"charges": "+5/+4", "above_valence_band_eV": 0.62, "below_conduction_band_eV": 4.51}, {"charges": "+4/+2", "above_valence_band_eV": 2.11, "below_conduction_band_eV": 3.03}, {"charges": "+2/+1", "above_valence_band_eV": null, "below_conduction_band_eV": null}, {"charges": "+1/0", "above_valence_band_eV": null, "below_conduction_band_eV": null}]}}}, "formation_energy_from_the_elements_in_mid_gap": {"about": "The guest comes from its element at 0 K, and any atom that it replaces returns to its own, so no compound limits their chemical potentials. The Fermi level is in the middle of HSE06's gap, and each method has its own lowest charge there. The elements have r²SCAN's structures and magnetic orders in each method, but for weak moments and moves worth under 0.05 eV, and any change that r²SCAN found in a larger supercell is added in each. Unless it's noted otherwise, the r²SCAN and rev-vdW-DF2 values are VASP's, shifted by our DFT code's difference from it on single points in r²SCAN. The HSE06 value comes from the same code and supercells as its levels, with no dispersion forces. The rev-vdW-DF2 value comes from single points in VASP on r²SCAN's structures and spins, at each charge within 0.5 eV of the lowest in r²SCAN. HSE06's and rev-vdW-DF2's formation energies haven't been checked against measurements.", "r²SCAN": {"program": "VASP, shifted towards our DFT code", "charge": 2, "energy_eV": 3.29}, "HSE06": {"no_value": "It isn't settled in this method."}, "rev-vdW-DF2": {"program": "VASP, shifted towards our DFT code", "charge": 2, "energy_eV": 3.53}, "agreement": {"on_the_sign": "they agree", "spread_eV": 0.24, "spread_as_percent_of_the_mean_size": 7}}, "explaining_quantities": {"about": "These are for the first supercell, and the charges that came out stable, except those whose energy is only an estimate. Each functional relaxes from the last one's structure, and stops once it's predicted to gain under 8 meV more (16 in r²SCAN, after its first step), so distances may be a few hundredths of an Å off its own minimum, or still the last one's. One k-point can split bonds that should be equal, by as much as 6% for a soft centre in a narrow gap, and so a splitting of that size doesn't show a real distortion. A guest's move off its site may be false too. Orbitals are Kohn–Sham ones at the supercell's one k-point, which misses the band edges, and count from that functional's own valence-band top with no correction for the cell's charge, so they aren't transition levels. The nearest atoms needn't all be bonded.", "host_band_edges_on_r²SCAN's_structure_with_the_mean_potentials_aligned": {"r²SCAN": {"valence_band_top_eV": 0.0, "conduction_band_bottom_eV": 2.16}, "HSE06": {"valence_band_top_eV": -0.56, "conduction_band_bottom_eV": 3.07}}, "host_static_permittivity_in_r²SCAN_principal_values": [28.2, 28.2, 28.2], "r²SCAN": {"moments_and_shares": "within VASP's atomic spheres", "by_charge": {"+6": {"nearest_atoms_Å": {"O": [2.11, 2.11, 2.11, 2.11, 2.11, 2.11, 2.11, 2.11]}, "largest_move_of_a_host_atom_Å": 0.26, "the_cell's_moment_μB": 0, "highest_filled_orbital": {"eV": -0.22, "percent_on_the_guest": 0}, "lowest_empty_orbital": {"eV": 1.47}}, "+4": {"nearest_atoms_Å": {"O": [2.06, 2.06, 2.06, 2.06, 2.06, 2.06]}, "largest_move_of_a_host_atom_Å": 0.34, "the_cell's_moment_μB": 0, "highest_filled_orbital": {"eV": 0.2, "percent_on_the_guest": 26}, "lowest_empty_orbital": {"eV": 2.04, "percent_on_the_guest": 14}}, "+2": {"nearest_atoms_Å": {"O": [2.05, 2.05, 2.06, 2.06]}, "largest_move_of_a_host_atom_Å": 0.32, "the_cell's_moment_μB": 0, "highest_filled_orbital": {"eV": 0.98, "percent_on_the_guest": 42}, "lowest_empty_orbital": {"eV": 2.15, "percent_on_the_guest": 2}}}}, "HSE06": {"moments_and_shares": "Hirshfeld's and Voronoi's, in our DFT code", "by_charge": {"+6": {"is_settled": false, "nearest_atoms_Å": {"O": [2.08, 2.08, 2.08, 2.08, 2.08, 2.08, 2.08, 2.08]}, "largest_move_of_a_host_atom_Å": 0.27, "the_cell's_moment_μB": 0, "highest_filled_orbital": {"eV": -0.23, "percent_on_the_guest": 0}, "lowest_empty_orbital": {"eV": 2.86, "percent_on_the_guest": 32}}, "+4": {"is_settled": false, "nearest_atoms_Å": {"O": [2.03, 2.03, 2.03, 2.03, 2.03, 2.04]}, "largest_move_of_a_host_atom_Å": 0.39, "the_cell's_moment_μB": 0, "highest_filled_orbital": {"eV": 0.07, "percent_on_the_guest": 19}, "lowest_empty_orbital": {"eV": 3.6, "percent_on_the_guest": 15}}, "+2": {"is_settled": false, "nearest_atoms_Å": {"O": [2.03, 2.03, 2.04, 2.04]}, "largest_move_of_a_host_atom_Å": 0.34, "the_cell's_moment_μB": 0, "highest_filled_orbital": {"eV": 1.08, "percent_on_the_guest": 40}, "lowest_empty_orbital": {"eV": 3.7, "percent_on_the_guest": 0}}}}, "DD-RSH-CAM": {"moments_and_shares": "Hirshfeld's and Voronoi's, in our DFT code", "by_charge": {"+6": {"is_settled": false, "nearest_atoms_Å": {"O": [2.08, 2.08, 2.08, 2.08, 2.08, 2.08, 2.08, 2.08]}, "largest_move_of_a_host_atom_Å": 0.28, "the_cell's_moment_μB": 0, "highest_filled_orbital": {"eV": -0.17, "percent_on_the_guest": 1}, "lowest_empty_orbital": {"eV": 3.53}}, "+5": {"is_settled": false, "nearest_atoms_Å": {"O": [2.02, 2.03, 2.03, 2.03, 2.03, 2.03, 2.47]}, "largest_move_of_a_host_atom_Å": 0.39, "the_cell's_moment_μB": 1, "moment_on_the_guest_μB": 0.11, "highest_filled_orbital": {"eV": -0.13, "percent_on_the_guest": 6}, "lowest_empty_orbital": {"eV": 2.69, "percent_on_the_guest": 11}}, "+4": {"is_settled": false, "nearest_atoms_Å": {"O": [2.02, 2.02, 2.02, 2.02, 2.03, 2.03]}, "largest_move_of_a_host_atom_Å": 0.4, "the_cell's_moment_μB": 0, "highest_filled_orbital": {"eV": 0.03, "percent_on_the_guest": 16}, "lowest_empty_orbital": {"eV": 4.64}}, "+2": {"is_settled": false, "nearest_atoms_Å": {"O": [2.03, 2.03, 2.03, 2.03]}, "largest_move_of_a_host_atom_Å": 0.35, "the_cell's_moment_μB": 0, "highest_filled_orbital": {"eV": 1.12, "percent_on_the_guest": 41}, "lowest_empty_orbital": {"eV": 5.15, "percent_on_the_guest": 19}}}}}, "structure": {"host": {"relaxed_in": "r²SCAN", "relaxed_by": "our DFT code", "cell": {"a": 5.438}, "sites": [["Ce", "4a", 0, 0, 0], ["O", "8c", 0.25, 0.25, 0.25]], "starting_structure": "a measured one from the Crystallography Open Database"}, "defect_in_r²SCAN": {"supercell_vectors_Å": [[-2.719, 5.438, 8.156], [8.156, 5.438, 2.719], [-8.156, 5.438, -2.719]], "the_16_nearest_atoms_from_the_guest_by_charge_Å": {"+6": [["O", 1.22, 1.22, -1.21], ["O", -1.21, -1.22, -1.22], ["O", 1.21, -1.22, 1.22], ["O", -1.21, 1.22, -1.22], ["O", -1.23, -1.22, 1.21], ["O", 1.22, -1.22, -1.21], ["O", 1.21, 1.22, 1.23], ["O", -1.22, 1.22, 1.21], ["Ce", 0.02, 0.0, -2.95], ["Ce", 2.95, 0.0, 0.02], ["Ce", -0.02, 0.0, 2.95], ["Ce", -2.95, 0.0, -0.02], ["Ce", 0.0, -2.98, 0.0], ["Ce", 0.0, 2.98, 0.0], ["O", 1.39, -1.38, -4.06], ["O", 1.39, 1.38, -4.05]], "+4": [["O", -1.25, -1.07, 1.24], ["O", 1.25, 1.07, -1.24], ["O", -1.08, -1.24, -1.23], ["O", 1.09, 1.24, 1.23], ["O", -1.22, 1.24, -1.11], ["O", 1.22, -1.24, 1.11], ["O", -1.53, 1.55, 1.5], ["O", 1.53, -1.55, -1.5], ["Ce", 2.92, -0.08, -0.05], ["Ce", 0.08, -0.09, -2.92], ["Ce", -2.92, 0.07, 0.05], ["Ce", -0.09, 0.08, 2.93], ["Ce", -0.07, 2.94, 0.07], ["Ce", 0.07, -2.95, -0.07], ["O", -1.35, -3.97, 1.37], ["O", 1.35, 3.97, -1.37]], "+2": [["O", -1.14, 1.25, -1.16], ["O", 1.15, 1.25, 1.15], ["O", -1.14, -1.26, -1.15], ["O", 1.14, -1.26, 1.15], ["O", -1.54, -1.4, 1.53], ["O", 1.55, 1.4, -1.53], ["O", -1.54, 1.42, 1.52], ["O", 1.54, -1.42, -1.52], ["Ce", -2.87, 0.0, 0.11], ["Ce", 2.87, -0.01, -0.11], ["Ce", -0.14, 0.0, 2.87], ["Ce", 0.14, 0.0, -2.88], ["Ce", 0.0, 2.91, 0.0], ["Ce", 0.0, -2.93, 0.0], ["O", -4.01, 1.36, -1.35], ["O", -4.01, -1.37, -1.35]]}}}, "notes": {"on all the methods": ["Charges from +6 to +2 were calculated, in a supercell of 60 atoms whose images lie 10.2 Å apart. There, at one mean-value k-point, away from Γ, VASP relaxed 144 defect structures with PBEsol, and then, with r²SCAN, the best at each charge that the defect held. A relaxation stops, often at its first step in the second functional, once it is predicted to gain under 4 meV more in the first or 8 meV in the second (16 after its first step), and that gain is counted. One that runs out of steps may have up to 50 meV left. The size correction (after Kumagai and Oba) uses a static permittivity of 28. Of the structures in PBEsol, 120 began from random places, at charges of +6, +5, +4, +3 and +2. An earlier best structure at each such charge was also relaxed further in PBEsol, towards a tolerance of 0.2 meV. Where PBEsol left other forms near the best there, the lowest few were relaxed in r²SCAN too. Last, seven in PBEsol began from the best structure of a nearby charge. That stage found no clearly lower state that is counted. Since the first supercell's size can decide between close structures, two more of them, at charges of +6 and +2, were relaxed in r²SCAN in a larger one too. No clearly lower state came of that.", "Only its likeliest places and some random ones were calculated, so a lower one may have been missed.", "A guest that takes a host atom's site, and leaves that atom between the others, can count as this defect too, but the search often misses such forms. The values aren't compared with those of the two as separate defects, which may cost less.", "Only the nearest neighbours are listed, so longer bonds may be left out.", "Every value leaves out spin–orbit coupling, which in r²SCAN narrows the host's gap by 0.07 eV (3%). It is strong in the 5d shell of Pt, so any level or spin that involves that shell is less sure.", "The host was relaxed with its symmetry kept. On a coarser k-mesh that both codes took, VASP's gap with the supercell's PAW files differs from our DFT code's in HSE06 by −0.149 eV (−4.1%), and in DD-RSH-CAM by −0.248 eV (−4.8%). The conduction-band bottom is set by our DFT code's gap, so depths below it from VASP's cells would change by as much against VASP's own.", "DD-RSH-CAM's share of exact exchange comes from the electronic permittivity in r²SCAN, and wasn't made self-consistent. Fitted to the screening in the random-phase approximation on r²SCAN's bands, its inverse range is 1.46 Å⁻¹.", "The search can still miss a lower structure. In 91 settled defects of a random sample, twelve further random starting structures at each charge that they held lowered the least energy at some Fermi level by over 0.1 eV in 11, in r²SCAN's first supercell. The median of those falls was 0.4 eV (17% of the gap), and the largest 1.9 eV. Counting unstable charges too, 27 of 424 states fell by over 0.1 eV. This record's search had one more round than was tested there, and how often that still misses a structure wasn't measured.", "To scale any error here, 0.1 eV is 2.8% of this crystal's gap in HSE06. The tests and other runs of ours that the methods' notes cite mostly used earlier builds of the programs."], "on r²SCAN": ["Aligned by the mean electrostatic potential, HSE06's valence-band top lies 0.56 eV below r²SCAN's, and its conduction-band bottom 0.91 eV above r²SCAN's, whose gap is 2.16 eV with the supercell's settings. Unless it is said below, a deep level stays put while those edges move, so its depth changes by that edge's shift.", "With r²SCAN, VASP also relaxed the states that are stable or nearly so in a larger supercell, of 117 atoms whose images lie 12.8 Å apart, and corrected them likewise. That changed their energies by +0.22 eV at +6, +0.09 eV at +5, −0.06 eV at +4, −0.09 eV at +3 and −0.21 eV at +2. The results include those changes, while the structures and the relaxation that follows a capture are the first cell's. Any other charge takes the change of the nearest one that was repeated. Counting from the valence-band top, the first cell alone gave (+6/+4) at 0.57 eV; (+4/+2) at 1.75 eV; (+2/+1) not settled; (+1/0) not settled. A still larger cell might move (+6/+4) and the formation energy by up to as much again, either way.", "The level (+6/+4) takes more than one electron at once, but there the charge +5 lies 0.04 eV higher, so near that a negative U isn't shown. The level (+4/+2) takes more than one electron at once (negative U), and there the charge +3 lies 0.15 eV higher. It isn't known whether the defect can turn negative.", "At a charge of +4, it has 6 O at 2.06 Å. At a charge of +2, it has 4 O at 2.05 Å. At a charge of +6, it has 8 O at 2.11 Å.", "At a charge of +3 the defect can capture a hole from the valence-band top, which frees 1.82 eV. The atoms then move, by 2.6 amu^½ Å in mass-weighted distance, and give 1.18 eV to phonons, so the emission peaks at 0.64 eV. Of that relaxation, 0.32 eV is the correction for the cell's size, mostly for the ions' polarisation beyond it. The motion and its forces are only those within the cell. By the forces that set off that motion, the phonons' mean energy is 36 meV, and so the Huang–Rhys factor is 33. That makes the band 0.49 eV wide at half its height in the cold, and 0.63 eV at 300 K. The two states' parabolas cross 0.09 eV up, which is the classical barrier to capture without light. Any error in HSE06's gap passes into these energies. This capture is at the level (+4/+3), 1.82 eV above the valence-band top and 1.81 eV below the conduction-band bottom. That isn't among the levels above, since the state at a charge of +3 misses being stable by 0.15 eV where it comes nearest. In that state, with one unpaired electron and 48% of the atoms' spin on one Pt, it has 6 O at 2.06 to 2.36 Å. Stiff modes rule the phonons' mean energy, so the Huang–Rhys factor is a lower bound. This isn't the light of a transition within Pt's own d or f shells, which wasn't calculated. In our tests of an earlier version of this method in GaN, emission peaks were 0.15 to 0.9 eV too low, or 4 to 26% of its gap.", "Where Pt has a partly filled d or f shell, its levels are less sure, since r²SCAN misplaces such a shell. Much of the conduction-band bottom lies on Ce, whose 4f levels r²SCAN misplaces, so the defect's levels are less sure than usual. At a charge of +6 the correction for the cell's size is 3.3 eV. It takes the charge as a point, and hasn't been tested here at so high a charge, so what rests on that state is less sure than usual.", "These further numbers aren't settled. With a calculated band mass of 3.3 free-electron masses, a hydrogen-like model would bind the electron at a charge of +1 by roughly 0.23 eV, though it doesn't hold for so tight an orbit.", "Whether a charge more negative than +2 is stable isn't known, since that turns on an energy that this method can't give.", "These numbers aren't settled, and are only for information. With the Fermi level at the valence-band top, the formation energy came out at 3.12 eV or less at a charge of +1 and 6.69 eV or less at 0. A bound isn't a run's energy, but that of the next charge with a weakly bound carrier added.", "With the Fermi level less than 0.92 eV above the valence-band top its energy is below zero, so it would form until it had pushed the Fermi level back.", "The size correction reaches 3.3 eV in the first supercell, so the energy at a charge of +6, +5 and +4 is less sure. The level (+6/+4) lies inside r²SCAN's own valence band, and would leave the gap if it moved with that edge to HSE06's. HSE06 often makes so wide a gap too narrow, by a few tenths of an eV or, in the widest, by over 2 eV, so levels may lie further from one edge or both than is given, and one just inside the true gap may be missed. The edges' error also passes into the formation energies of charged states, and of those with a shallow or localised carrier.", "The chemical potentials rest on energies at 0 K in r²SCAN, by our DFT code, of the elements, the host and any competing phases, each relaxed within its symmetry and searched for lower magnetic states in small cells. Those phases were picked from lists of known and predicted crystals by earlier calculations and learned potentials' estimates, so one may have been missed. Unmeasured cells that seem to be only the host with a little of the guest weren't counted."], "on HSE06": ["Our DFT code then relaxed the perfect cell and five of the defect's structures in HSE06, on the same lattice. The perfect cell's atoms hardly moved. The valence-band top is the perfect cell's highest level, moved by HSE06's step from its k-point to the true top, and the gap of 3.6 eV is HSE06's by our DFT code.", "The study in r²SCAN has these doubts. Whether a charge more negative than +2 is stable isn't known, since that turns on an energy that this method can't give. The hybrid started only from its structures, so a level beside a charge of +1 and 0 isn't settled here either.", "At each structure's end our DFT code searched for a lower electronic state, with the net spin free. The atoms were held in that search, so it can miss a state that is lower only once they have moved. For the states that count it found none more than 0.03 eV lower.", "With r²SCAN, VASP also relaxed the states that are stable or nearly so in a larger supercell, of 117 atoms whose images lie 12.8 Å apart, and corrected them likewise. That changed their energies by +0.22 eV at +6, +0.09 eV at +5, −0.06 eV at +4, −0.09 eV at +3 and −0.21 eV at +2. HSE06 wasn't run in that cell, and its energies at those charges are given the same changes. A still larger cell might move a level by up to as much again, either way. Any other charge takes the change of the nearest one that was repeated.", "As the Fermi level rises through the gap, the defect's charge seems to go from +6 to +4, then +2, then +1, then 0. (+6/+4) lies 0.31 eV above the valence-band top and 3.32 eV below the conduction-band bottom. It takes more than one electron at once, but there the charge +5 lies 0.06 eV higher, so near that a negative U isn't shown. (+4/+2) lies 1.83 eV above the valence-band top and 1.79 eV below the conduction-band bottom. It takes more than one electron at once (negative U), and there the charge +3 lies 0.28 eV higher. (+2/+1) isn't settled: at a charge of +1, its electron might trap itself in so polar a crystal, and no distortion that would trap it was calculated. (+1/0) isn't settled: at a charge of +1, its electron might trap itself in so polar a crystal, and no distortion that would trap it was calculated. It isn't known whether the defect can turn negative.", "Counting from the valence-band top, the study from r²SCAN's energies, in the same gap, has (+6/+4) at 0.43 eV; (+4/+2) at 1.67 eV; (+2/+1) not settled; (+1/0) not settled. Not all of that study's levels are settled.", "At a charge of +4, it has 6 O at 2.03 Å. At a charge of +6, it has 8 O at 2.08 Å. At a charge of +2, it has 4 O at 2.03 Å.", "The defect's own relaxation in HSE06 gained 0.08 eV at +6, 0.19 eV at +5, 0.12 eV at +4, 0.07 eV at +3 and 0.08 eV at +2.", "The following capture's numbers are only for information, and aren't settled, since one of its two states isn't counted as stable. At a charge of +3 the defect can capture an electron from the conduction-band bottom, which frees 2.08 eV. The atoms then move, by 2.6 amu^½ Å in mass-weighted distance, and give 1.01 eV to phonons, so the emission peaks at 1.07 eV. Of that relaxation, 0.18 eV is the correction for the cell's size, mostly for the ions' polarisation beyond it. The motion and its forces are only those within the cell. By the forces that set off that motion, the phonons' mean energy is 51 meV, and so the Huang–Rhys factor is 20. That makes the band 0.54 eV wide at half its height in the cold, and 0.62 eV at 300 K. The two states' parabolas cross 0.28 eV up, which is the classical barrier to capture without light. Any error in HSE06's gap passes into these energies. The two charges' structures weren't found in matching places and orientations, and copies that are alike in the crystal can differ in energy in this supercell at its one k-point. So the final state was relaxed again from its copy nearest the initial structure, and ended 0.08 eV lower. The forces lead towards that copy, so the relaxation and distance above are to it. This capture is at the level (+3/+2), 1.55 eV above the valence-band top and 2.08 eV below the conduction-band bottom. That isn't among the levels above, since the state at a charge of +3 misses being stable by 0.28 eV where it comes nearest. In that state, with one unpaired electron and 50% of the atoms' spin on one Pt, it has 6 O at 2.03 to 2.36 Å.", "Where Pt has a partly filled d or f shell, its levels are less sure, since its starting structures and spins come from semilocal functionals, and a hybrid too can misplace such a shell. Much of the conduction-band bottom lies on Ce, whose 4f levels r²SCAN misplaces, so the defect's levels are less sure than usual. At a charge of +6 the correction for the cell's size is 1.1 eV. It takes the charge as a point, and hasn't been tested here at so high a charge, so what rests on that state is less sure than usual.", "HSE06 often makes so wide a gap too narrow, by a few tenths of an eV or, in the widest, by over 2 eV, so levels may lie further from one edge or both than is given, and one just inside the true gap may be missed."], "on DD-RSH-CAM": ["Our DFT code then relaxed the perfect cell and five of the defect's structures in DD-RSH-CAM, on the same lattice. The perfect cell's atoms hardly moved. The valence-band top is the perfect cell's highest level, moved by DD-RSH-CAM's step from its k-point to the true top, and the gap of 5.1 eV is DD-RSH-CAM's by our DFT code. DD-RSH-CAM's share of exact exchange falls from 100% at short range to 15% at long range, which is the inverse of the crystal's electronic permittivity, and is half way between at 0.3 Å. Where a band edge is made of f levels, DD-RSH-CAM's gap can be far too wide. In our tests of CeO₂ and ThO₂, whose f shells are empty, it is 5.0 and 7.3 eV, where HSE06 gives 3.6 and 6.1.", "The study in r²SCAN has these doubts. Whether a charge more negative than +2 is stable isn't known, since that turns on an energy that this method can't give. The hybrid started only from its structures, so a level beside a charge of +1 and 0 isn't settled here either.", "At each structure's end our DFT code searched for a lower electronic state, with the net spin free. The atoms were held in that search, so it can miss a state that is lower only once they have moved. For the states that count it found none more than 0.03 eV lower.", "With r²SCAN, VASP also relaxed the states that are stable or nearly so in a larger supercell, of 117 atoms whose images lie 12.8 Å apart, and corrected them likewise. That changed their energies by +0.22 eV at +6, +0.09 eV at +5, −0.06 eV at +4, −0.09 eV at +3 and −0.21 eV at +2. DD-RSH-CAM wasn't run in that cell, and its energies at those charges are given the same changes. A still larger cell might move a level by up to as much again, either way. Any other charge takes the change of the nearest one that was repeated.", "As the Fermi level rises through the gap, the defect's charge seems to go from +6 to +5, then +4, then +2, then +1, then 0. (+6/+5) lies 0.26 eV above the valence-band top and 4.87 eV below the conduction-band bottom. (+5/+4) lies 0.62 eV above the valence-band top and 4.51 eV below the conduction-band bottom. (+4/+2) lies 2.11 eV above the valence-band top and 3.03 eV below the conduction-band bottom. It takes more than one electron at once (negative U), and there the charge +3 lies 0.31 eV higher. (+2/+1) isn't settled: at a charge of +1, its electron might trap itself in so polar a crystal, and no distortion that would trap it was calculated. (+1/0) isn't settled: at a charge of +1, its electron might trap itself in so polar a crystal, and no distortion that would trap it was calculated. It isn't known whether the defect can turn negative.", "Counting from the valence-band top, the study from r²SCAN's energies, in HSE06's gap of 3.6 eV, has (+6/+4) at 0.43 eV; (+4/+2) at 1.67 eV; (+2/+1) not settled; (+1/0) not settled. That puts (+6/+4) 3.20 eV and (+4/+2) 1.96 eV below HSE06's conduction-band bottom. Not all of that study's levels are settled.", "At a charge of +4, it has 6 O at 2.03 Å. At a charge of +5, with one unpaired electron and 65% of the atoms' spin on one O, it has 6 O at 2.03 Å. At a charge of +6, it has 8 O at 2.08 Å. At a charge of +2, it has 4 O at 2.03 Å.", "The defect's own relaxation in DD-RSH-CAM gained 0.16 eV at +6, 0.44 eV at +5, 0.22 eV at +4, 0.13 eV at +3 and 0.18 eV at +2.", "The following capture's numbers are only for information, and aren't settled, since one of its two states isn't counted as stable. At a charge of +4 the defect can capture an electron from the conduction-band bottom, which frees 2.72 eV. The atoms then move, by 3.1 amu^½ Å in mass-weighted distance, and give 1.61 eV to phonons, so the emission peaks at 1.12 eV. Of that relaxation, 0.11 eV is the correction for the cell's size, mostly for the ions' polarisation beyond it. The motion and its forces are only those within the cell. By the forces that set off that motion, the phonons' mean energy is 47 meV, and so the Huang–Rhys factor is 34. That makes the band 0.65 eV wide at half its height in the cold, and 0.76 eV at 300 K. The two states' parabolas cross 0.19 eV up, which is the classical barrier to capture without light. Any error in DD-RSH-CAM's gap passes into these energies. This capture is at the level (+4/+3), 2.41 eV above the valence-band top and 2.72 eV below the conduction-band bottom. That isn't among the levels above, since the state at a charge of +3 misses being stable by 0.31 eV where it comes nearest. In that state, with one unpaired electron and 49% of the atoms' spin on one Pt, it has 6 O at 2.03 to 2.37 Å.", "Where Pt has a partly filled d or f shell, its levels are less sure, since its starting structures and spins come from semilocal functionals, and a hybrid too can misplace such a shell. Much of the conduction-band bottom lies on Ce, whose 4f levels r²SCAN misplaces, so the defect's levels are less sure than usual. That near the valence-band top, and at so high a charge, (+6/+5) may not lie in the gap at all, given the error of the correction for the cell's size. At a charge of +6 the correction for the cell's size is 1.3 eV. It takes the charge as a point, and hasn't been tested here at so high a charge, so what rests on that state is less sure than usual.", "The search can miss holes that are trapped on separate anions, and the hybrid was given a further start for them only where its notes say so, on one choice of atoms. So a state with several holes may lie lower than any here, by some tenths of an eV or more, which would move or add levels on the valence band's side."]}, "run_times": ["HSE06 single point, with a search for lower states, in our DFT code, 2 runs (60 to 61 atoms): 368 to 797 s each on 8 vCPUs (AMD EPYC, Intel Xeon).", "HSE06 relaxation, with a search for lower states, in our DFT code, 7 runs (60 to 61 atoms): 157 to 2,676 s each on 8 vCPUs (AMD EPYC, Intel Xeon).", "HSE06 band edges of the host in our DFT code (3 atoms): 9 s on 16 vCPUs (AMD EPYC).", "DD-RSH-CAM single point, with a search for lower states, in our DFT code, 2 runs (60 to 61 atoms): 804 to 5,736 s each on 8 vCPUs (AMD EPYC, Intel Xeon).", "DD-RSH-CAM relaxation, with a search for lower states, in our DFT code, 6 runs (60 to 61 atoms): 226 to 7,406 s each on 8 vCPUs (AMD EPYC, Intel Xeon).", "DD-RSH-CAM band edges of the host in our DFT code (3 atoms): 10 s on 16 vCPUs (AMD EPYC).", "HSE06 single point of a reference in our DFT code (1 atoms): 17 s on 8 vCPUs (AMD EPYC).", "r²SCAN single point, with a search for lower states, in our DFT code, 4 runs (60 to 61 atoms): 46 to 326 s each on 8 vCPUs (AMD EPYC, Intel Xeon).", "r²SCAN single point of a reference in our DFT code (1 atoms): 3 s on 8 vCPUs (AMD EPYC).", "G₀W₀ of the host in our DFT code (3 atoms): 18 s on 16 vCPUs (Intel Xeon).", "G₀W₀ of a doped supercell in our DFT code, 2 runs (61 atoms): 54 to 76 s each on 16 vCPUs (AMD EPYC, Intel Xeon)."]}